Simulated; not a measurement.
{"material": "amorphous SiO₂/largely crystalline HfO₂ with an oxide layer of 75% Al and 25% Ge", "family": "dipole layers between amorphous silica and largely crystalline hafnia", "design": {"dopant": "Ge", "codopant": "Al", "share": 75}, "added_cations_1e14_per_cm2": {"Al": 5.44, "Ge": 1.81}, "method": "Learned potentials made this structure. NEP89 quenched the two films, and PET-MAD relaxed them, and then, with every mass set to 25 u, melted the middle of the stack at 5000 K, held it at 3200 K for 4.5 ps, cooled it to 1400 K in 9 ps and then to 100 K, and relaxed it. r²SCAN at 500 eV (PAW, Γ point, dipole correction) then relaxed it for up to 12 steps, towards 0.12 eV/Å. Atoms tagged 0 stayed where the potentials put them, and those tagged 2 moved as one body. The undoped stacks' and crystalline oxides' values were calculated beforehand in the DFT code, with the same PAW files. A threshold shift is the vacuum step of a blank, which is the same stack with a layer of HfO₂, less this stack's.", "check_against_measurements": "This method missed its check: for six elements, differences between mean shifts were 0.32 V off, where 0.25 was allowed and predicting no change gives 0.44. That supports a large change's direction, and not its size. The other quantities are unchecked. Measured with Al alone, in other stacks: +40 mV for each 10¹⁴/cm² (Suarez-Segovia et al., IEEE Electron Device Letters), and +0.12 V for 0.56 nm of its oxide (Zheng et al., IEEE Transactions on Electron Devices, 2022). No measured shift was compared for Ge.", "limits": "There is no silicon channel, gate metal or fixed charge, and the layer was put at the interface by hand. The potentials have no explicit long-range electrostatics. PET-MAD's energies favour large dipoles more than r²SCAN's do, so it probably exaggerates differences between layers. The slab's free faces can set its gap. The melt's height is fixed by an assumed volume for each oxide, which the added thickness mostly repeats.", "note": "This is one small glass. Its step scatters from glass to glass by 0.6 to 1.2 V, depending on the layer, so only the mean of many is a prediction. A state's shares are as the DFT code divides it among the atoms, and another division would give other shares.", "zero_of_the_shifts": "The blank only adds HfO₂ to HfO₂, which should shift nothing, yet its vacuum step lies 0.26 ± 0.05 V from that of the stack with no layer, for an unknown cause. So the zero of these shifts is unsure by about that much, and those from the blank were mostly more negative than the measured ones.", "threshold_shift_of_all_cells_V": {"mean": 0.224, "standard_error": 0.083, "cells": 125, "mean_from_the_stack_with_no_layer": 0.476}, "r2SCAN": {"vacuum_step_hafnia_less_silica_eV": -2.006, "slab_gap_eV": 3.818, "highest_filled_state_shares": {"Si": 0.01, "O": 0.94, "Hf": 0.01, "Al": 0.04, "Ge": 0.0}, "lowest_empty_state_shares": {"Si": 0.0, "O": 0.39, "Hf": 0.6, "Al": 0.0, "Ge": 0.0}, "threshold_shift_V": 1.154, "largest_force_left_eV_per_angstrom": 0.059, "dopants": {"Al": {"effective_coordination_number": 3.87, "oxygen_bond_angstrom": 1.775, "share_of_its_oxygens_on_Si": 0.21, "share_of_its_oxygens_on_Hf": 0.58}, "Ge": {"effective_coordination_number": 3.94, "oxygen_bond_angstrom": 1.761, "share_of_its_oxygens_on_Si": 0.25, "share_of_its_oxygens_on_Hf": 0.38}}, "Si_O_Si_bridges": 45, "oxygens_on_one_Si": 6, "O_O_bonds": 0}, "structure_from_the_learned_potentials": {"cell_angstrom": [10.5, 10.5, 29.0], "elements": "Si O Si O O O O O O Si O O O O Si Si O Si O Si O O O O Si O Si Si O O Si O O Si Si Si O O O Si O Si O O O Si Si Si Si O O O O O O O O O O O Si Si O O Si O O Si O O O O O O O Hf Hf O O Hf O O O Hf O O Hf O Hf O O Hf O Hf O O Hf Hf O O Hf O O Hf O O O O Hf Hf Hf O O O O O Hf O Hf O O O O O O O O Hf Hf O O O Hf Hf Hf O O O O O O Hf Hf O Al O O O Al O O Ge O O O O O Al Ge O Al Al O Al O", "tags": "000101000011010100011110011110011111011001010010000110010001110111100011112121111121212121212111112212112121222211122122222112111221221212221222111111111111111111111", "positions_angstrom": [[9.522, 5.212, 6.639], [1.116, 10.161, 7.849], [8.882, 2.516, 6.632], [1.594, 10.038, 12.017], [2.77, 6.05, 5.806], [8.369, 3.902, 12.926], [8.828, 3.955, 5.855], [6.67, 3.954, 9.205], [2.35, 8.626, 5.924], [1.227, 9.735, 6.26], [10.079, 8.499, 12.415], [9.942, 5.852, 12.419], [7.623, 1.512, 6.365], [4.506, 8.288, 10.319], [9.323, 7.994, 6.578], [3.402, 4.451, 9.41], [2.025, 3.406, 5.544], [4.542, 7.228, 9.089], [2.175, 1.933, 7.594], [2.748, 0.592, 11.568], [8.433, 1.179, 10.692], [0.166, 1.357, 9.315], [2.607, 2.117, 12.148], [5.944, 7.46, 8.271], [6.15, 8.318, 6.891], [4.118, 10.323, 12.011], [9.166, 7.232, 12.03], [10.113, 8.079, 9.641], [2.714, 0.671, 9.924], [8.635, 5.38, 8.006], [1.447, 2.0, 6.137], [6.491, 9.851, 11.164], [6.08, 2.04, 11.102], [6.483, 7.283, 13.725], [9.575, 4.348, 11.913], [1.998, 3.673, 12.078], [1.71, 0.561, 5.416], [4.263, 3.116, 9.621], [5.33, 8.017, 12.82], [3.375, 7.465, 6.374], [9.518, 6.581, 5.796], [7.087, 0.829, 11.534], [7.717, 8.217, 6.471], [4.329, 5.754, 9.699], [3.365, 7.484, 8.0], [2.111, 4.739, 6.52], [1.151, 8.464, 11.933], [8.258, 4.146, 8.982], [6.875, 0.624, 7.531], [3.033, 4.495, 7.816], [9.944, 7.774, 8.084], [7.356, 0.842, 13.097], [0.374, 3.435, 12.134], [5.924, 9.937, 6.983], [8.842, 2.826, 8.23], [9.799, 9.594, 9.986], [4.935, 7.755, 5.919], [0.576, 4.932, 7.018], [10.242, 9.147, 5.89], [1.071, 7.868, 10.376], [9.261, 0.496, 9.485], [5.78, 2.658, 9.639], [5.98, 1.523, 8.523], [8.993, 7.187, 10.418], [5.111, 9.091, 11.591], [9.012, 4.286, 10.406], [7.76, 7.261, 12.752], [1.67, 0.915, 8.747], [10.326, 1.927, 6.26], [8.086, 10.448, 8.376], [2.265, 4.306, 10.562], [1.931, 7.484, 12.905], [6.615, 6.453, 18.028], [6.786, 8.146, 15.04], [1.378, 4.631, 23.579], [1.373, 9.988, 17.982], [8.384, 6.076, 22.049], [3.377, 7.236, 15.134], [9.945, 7.993, 14.928], [10.247, 7.617, 19.399], [8.56, 2.138, 17.669], [0.013, 0.804, 18.797], [6.627, 2.24, 21.573], [9.977, 2.666, 19.391], [1.372, 2.187, 23.516], [9.548, 6.714, 17.571], [3.127, 3.483, 23.155], [1.412, 6.226, 19.864], [6.628, 3.49, 23.16], [1.373, 2.932, 19.855], [4.882, 9.881, 23.576], [3.21, 2.593, 19.416], [10.125, 7.483, 21.558], [3.05, 7.709, 19.408], [8.141, 1.071, 19.915], [1.372, 9.092, 19.806], [8.552, 0.092, 18.109], [4.738, 10.388, 18.258], [6.632, 10.21, 21.762], [8.384, 9.888, 23.573], [6.63, 2.509, 19.496], [3.132, 4.954, 21.764], [3.436, 6.442, 17.851], [6.759, 7.878, 19.435], [10.128, 10.209, 21.752], [4.894, 1.126, 19.948], [3.126, 2.233, 21.568], [1.234, 7.655, 17.907], [4.882, 0.824, 22.053], [10.132, 8.737, 23.142], [1.379, 0.821, 22.041], [10.12, 2.237, 21.562], [2.875, 0.951, 18.263], [2.448, 4.701, 13.248], [8.459, 6.391, 19.864], [8.38, 2.195, 23.525], [4.882, 6.072, 22.052], [4.98, 3.712, 19.684], [3.133, 8.735, 23.146], [6.642, 7.488, 21.567], [3.135, 7.481, 21.563], [3.134, 10.206, 21.755], [4.876, 4.633, 23.584], [4.859, 6.361, 19.944], [7.495, 2.852, 15.05], [1.381, 7.44, 23.511], [8.638, 8.918, 19.391], [1.55, 5.518, 17.686], [8.334, 5.154, 18.138], [8.391, 7.444, 23.524], [6.631, 4.96, 21.77], [3.247, 9.028, 17.756], [8.379, 0.828, 22.047], [1.381, 6.067, 22.045], [4.934, 5.188, 18.308], [4.874, 2.19, 23.529], [8.216, 3.798, 19.708], [4.887, 7.441, 23.522], [8.381, 4.638, 23.58], [10.13, 4.954, 21.759], [9.998, 9.704, 17.006], [6.637, 8.738, 23.152], [10.127, 3.484, 23.151], [1.382, 9.881, 23.566], [8.275, 1.166, 14.467], [1.088, 5.799, 15.692], [4.922, 8.867, 19.602], [8.667, 5.282, 15.665], [7.092, 2.36, 16.697], [7.52, 0.455, 15.94], [6.334, 5.654, 14.141], [0.004, 9.577, 15.265], [9.897, 0.509, 14.519], [6.722, 9.391, 17.813], [10.33, 4.318, 18.149], [4.741, 9.87, 16.054], [6.62, 3.956, 17.534], [6.444, 9.508, 15.996], [7.689, 4.54, 14.396], [5.945, 1.524, 17.752], [3.316, 8.756, 15.9], [9.949, 6.535, 15.828], [1.731, 9.695, 15.774], [2.293, 6.272, 14.128], [3.064, 4.045, 17.943]]}, "structure_after_r2SCAN": {"cell_angstrom": [10.5, 10.5, 29.0], "elements": "Si O Si O O O O O O Si O O O O Si Si O Si O Si O O O O Si O Si Si O O Si O O Si Si Si O O O Si O Si O O O Si Si Si Si O O O O O O O O O O O Si Si O O Si O O Si O O O O O O O Hf Hf O O Hf O O O Hf O O Hf O Hf O O Hf O Hf O O Hf Hf O O Hf O O Hf O O O O Hf Hf Hf O O O O O Hf O Hf O O O O O O O O Hf Hf O O O Hf Hf Hf O O O O O O Hf Hf O Al O O O Al O O Ge O O O O O Al Ge O Al Al O Al O", "tags": "000101000011010100011110011110011111011001010010000110010001110111100011112121111121212121212111112212112121222211122122222112111221221212221222111111111111111111111", "positions_angstrom": [[9.522, 5.212, 6.639], [1.116, 10.161, 7.849], [8.882, 2.516, 6.632], [1.625, 9.957, 12.006], [2.77, 6.05, 5.806], [8.341, 3.705, 12.869], [8.828, 3.955, 5.855], [6.67, 3.954, 9.205], [2.35, 8.626, 5.924], [1.227, 9.735, 6.26], [10.094, 8.441, 12.403], [9.838, 5.764, 12.497], [7.623, 1.512, 6.365], [4.401, 8.31, 10.273], [9.323, 7.994, 6.578], [3.395, 4.454, 9.403], [2.025, 3.406, 5.544], [4.542, 7.228, 9.089], [2.175, 1.933, 7.594], [2.748, 0.538, 11.544], [8.407, 1.153, 10.688], [0.166, 1.33, 9.338], [2.576, 2.054, 12.121], [5.944, 7.46, 8.271], [6.15, 8.318, 6.891], [4.135, 10.317, 12.004], [9.149, 7.178, 12.046], [10.1, 8.054, 9.641], [2.722, 0.632, 9.908], [8.635, 5.38, 8.006], [1.447, 2.0, 6.137], [6.436, 9.808, 10.974], [6.051, 2.023, 11.073], [6.387, 7.167, 13.594], [9.537, 4.269, 11.906], [1.963, 3.597, 12.026], [1.71, 0.561, 5.416], [4.253, 3.12, 9.608], [5.28, 7.968, 12.701], [3.375, 7.465, 6.374], [9.518, 6.581, 5.796], [7.02, 0.766, 11.439], [7.717, 8.217, 6.471], [4.325, 5.755, 9.708], [3.365, 7.484, 8.0], [2.111, 4.739, 6.52], [1.161, 8.395, 11.895], [8.258, 4.146, 8.982], [6.875, 0.624, 7.531], [3.033, 4.495, 7.816], [9.944, 7.774, 8.084], [7.164, 0.642, 13.011], [0.344, 3.37, 12.084], [5.924, 9.937, 6.983], [8.842, 2.826, 8.23], [9.762, 9.561, 10.012], [4.935, 7.755, 5.919], [0.576, 4.932, 7.018], [10.242, 9.147, 5.89], [1.073, 7.842, 10.337], [9.255, 0.469, 9.492], [5.768, 2.666, 9.62], [5.98, 1.523, 8.523], [9.023, 7.124, 10.432], [5.082, 9.08, 11.512], [9.007, 4.286, 10.397], [7.716, 7.275, 12.703], [1.67, 0.915, 8.747], [10.326, 1.927, 6.26], [8.086, 10.448, 8.376], [2.241, 4.274, 10.539], [1.885, 7.364, 12.854], [6.297, 6.264, 17.852], [6.578, 7.927, 14.99], [1.046, 4.417, 23.388], [1.071, 9.798, 17.802], [8.051, 5.862, 21.858], [3.227, 7.039, 15.086], [9.641, 7.796, 14.794], [9.925, 7.438, 19.221], [8.249, 1.962, 17.5], [-0.301, 0.604, 18.623], [6.294, 2.026, 21.382], [9.655, 2.466, 19.212], [1.039, 1.973, 23.325], [9.261, 6.52, 17.422], [2.795, 3.269, 22.964], [1.081, 6.03, 19.682], [6.296, 3.276, 22.968], [1.057, 2.723, 19.668], [4.549, 9.667, 23.384], [2.891, 2.396, 19.221], [9.793, 7.269, 21.367], [2.738, 7.525, 19.234], [7.824, 0.877, 19.729], [1.061, 8.913, 19.632], [8.256, -0.098, 17.922], [4.436, 10.197, 18.086], [6.299, 9.996, 21.571], [8.052, 9.674, 23.382], [6.312, 2.318, 19.314], [2.799, 4.74, 21.572], [3.105, 6.241, 17.713], [6.452, 7.682, 19.253], [9.796, 9.995, 21.56], [4.575, 0.931, 19.763], [2.794, 2.019, 21.376], [0.93, 7.484, 17.742], [4.549, 0.61, 21.862], [9.799, 8.523, 22.95], [1.047, 0.607, 21.849], [9.788, 2.023, 21.37], [2.567, 0.759, 18.08], [2.4, 4.58, 13.23], [8.132, 6.201, 19.682], [8.047, 1.981, 23.334], [4.549, 5.858, 21.861], [4.664, 3.519, 19.498], [2.8, 8.521, 22.954], [6.309, 7.274, 21.376], [2.803, 7.267, 21.372], [2.801, 9.992, 21.564], [4.543, 4.419, 23.392], [4.545, 6.162, 19.764], [7.232, 2.683, 14.893], [1.048, 7.226, 23.32], [8.325, 8.728, 19.206], [1.247, 5.305, 17.557], [8.027, 4.96, 17.958], [8.059, 7.23, 23.332], [6.298, 4.747, 21.578], [2.954, 8.841, 17.583], [8.047, 0.614, 21.856], [1.048, 5.853, 21.854], [4.619, 5.001, 18.131], [4.542, 1.976, 23.338], [7.893, 3.605, 19.531], [4.554, 7.227, 23.33], [8.048, 4.424, 23.389], [9.798, 4.74, 21.568], [9.707, 9.511, 16.826], [6.304, 8.524, 22.96], [9.794, 3.27, 22.96], [1.05, 9.667, 23.375], [8.057, 1.012, 14.37], [0.848, 5.64, 15.555], [4.614, 8.673, 19.432], [8.425, 5.083, 15.552], [6.782, 2.183, 16.526], [7.255, 0.279, 15.806], [6.223, 5.511, 13.86], [-0.265, 9.375, 15.089], [9.667, 0.349, 14.404], [6.412, 9.21, 17.655], [10.014, 4.119, 17.986], [4.467, 9.71, 15.882], [6.312, 3.769, 17.346], [6.166, 9.336, 15.842], [7.505, 4.356, 14.243], [5.628, 1.341, 17.564], [3.06, 8.591, 15.749], [9.7, 6.345, 15.692], [1.457, 9.479, 15.592], [2.148, 6.123, 14.07], [2.746, 3.843, 17.768]]}, "run_times": ["melt and quench of 2 cells with the learned potential PET-MAD, 64 runs (165 atoms): 2,256 to 6,742 s each on 4 vCPUs (AMD EPYC, Intel Xeon).", "r²SCAN relaxation, 128 runs (165 atoms): 96 to 715 s each on 16 vCPUs (AMD EPYC, Intel Xeon).", "HSE06 single point, 4 runs (165 atoms): 383 to 537 s each on 16 vCPUs (AMD EPYC)."]}